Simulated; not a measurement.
{"formula": "GdZnAl", "space_group": "P6_3/mmc", "property": "phonon-limited electrical resistivity", "method": {"name": "An attempt at harmonic phonons and their coupling to each spin's electrons by linear response in PBEsol, without spin–orbit coupling", "program": "dft", "known_error": "It leaves out magnons and disorder of the spins, and in our tests it gave 0.24 to 0.79 times the measured resistivities of seven magnets that are ordered at 300 K, and Fe's current a polarisation of 21%, against 77% measured in a film (arXiv:2412.20531), but no crystal in those tests has f electrons among its bands."}, "notes": ["It's in PBEsol since we don't run r²SCAN's linear response on magnets.", "The remaining notes are on the crystal's structure and ground state.", "A real form can lie above another if it is made at high pressure or temperature. DFT can also misrank two forms, as r²SCAN puts rutile above anatase, and hcp Co above bcc.", "r²SCAN can choose the wrong magnetic order in a metal."], "structure": {"cell": {"a": 4.494, "c": 7.209}, "sites": [["Gd", "2a", 0, 0, 0], ["Zn", "2c", "1/3", "2/3", 0.25], ["Al", "2d", "1/3", "2/3", 0.75]], "relaxed_in": "r²SCAN", "starting_structure": "a calculated one from the Materials Project"}, "values": {"resistivity_300K_microohm_cm": null}, "ground_state": {"method": "r²SCAN", "program": "dft", "energy_above_hull_meV_per_atom": 15, "magnetic_order": "ferromagnetic"}, "notes_on_the_results": {"notes": ["No value is given. In PBEsol it has an imaginary harmonic phonon, of 10.0i meV at Γ. In this magnetic order the crystal may distort, or be held by its atoms' own motion, or the functional may be wrong. In that phonon, Al has 57% of the atoms' mean square displacement and Zn 41%. That displacement is 100% along c. Of the mean square motion between Al and its nearest neighbours (Zn), nearly all is across the bonds. The run stops at the first phonon past about 2.5i meV, so any that it hadn't reached may be more strongly imaginary. For the linear response, the crystal was first relaxed again in PBEsol, where its volume is 3.2% smaller. The moments within its atoms' spheres are 2% below the ground state's, and its net moment is 7.43 μB per formula unit, against the ground state's 7.61. PBEsol treats the f electrons of Gd as ordinary band electrons, which is wrong where they are nearly localised.", "The remaining notes are on the crystal's structure and ground state.", "The crystal lies 15 meV per atom above another structure of this formula, one built by analogy with a form of SmZnAl, in space group C2/m."]}, "run_times": {"this_property": ["PBEsol single point, 2 runs (6 atoms, spin-polarised): 9 s (100 k-points) and 15 s (847 k-points) on 4 vCPUs (Intel Xeon).", "PBEsol relaxation (6 atoms, 405 k-points, spin-polarised, 5 steps): 14 s on 4 vCPUs (Intel Xeon).", "PBEsol DFPT electron–phonon coupling with its ground state and Boltzmann resistivity, stopped early after an imaginary phonon (6 atoms, 144 k-points, 18-point q-mesh, spin-polarised): 90 s on 16 vCPUs (Intel Xeon).", "Together these used 27 vCPU-minutes."]}}